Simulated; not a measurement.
{"formula": "Ba9Nb10O30", "space_group": "P-1", "property": "surface energy and work function", "of": {"face": "(0 0 1)", "terminations": ["Nb5O10, with Ba5O5 at 2.04 Å beneath it as cut", "Ba4O5, with Nb5O10 at 2.04 Å beneath it as cut"]}, "method": {"name": "r²SCAN on a slab", "program": "dft", "known_error": "In our r²SCAN tests, work functions were 0.2 eV too low on average and up to 0.7 (37 faces of 16 crystals), and five elements' mean surface energies within 21% of measurement; compounds' are untested."}, "notes": ["Those differ slightly, which adds to the error of any difference between the runs, and can by itself fail a check.", "The surface stress is rough: in our test on one face of a metal, it went from 0.8 to 1.9 N/m with the mesh and the thickness.", "The cut breaks 19.2 Ba–O (2.85 to 2.92 Å) and 6.0 Nb–O (2.01 to 2.04 Å) bonds per nm², for the two new faces together.", "The slab's two sides differ, so its energy and stress are their means, and any pair of numbers is in the order of the terminations.", "The slab is bare and stoichiometric. A learned potential (PET-OMat) chose its cut and starting positions, from which r²SCAN relaxed it, with its middle held. A reconstruction may have been missed, and no other thickness was tried."], "caution": "Some of these results are doubtful; see the notes after them.", "values": {"mean_surface_energy_J_per_m2": 1.14, "work_function_eV": null, "mean_tensile_surface_stress_averaged_over_directions_N_per_m": 1.8, "outer_atoms_move_out_from_slab_middle_A": [{"Nb": -0.11, "O": 0.0}, {"Ba": -0.05, "O": -0.08}]}, "structure": {"cell": {"a": 9.123, "b": 9.121, "c": 9.128, "alpha": 101.53, "beta": 113.55, "gamma": 90.03}, "sites": [["Ba", "1a", 0, 0, 0], ["Ba", "2i", 0.1978, 0.1052, 0.5001], ["Ba", "2i", 0.1984, 0.5984, 0.9946], ["Ba", "2i", 0.395, 0.6976, 0.4994], ["Ba", "2i", 0.3989, 0.1999, 0.0001], ["Nb", "2i", 0.0003, 0.2527, 0.7474], ["Nb", "2i", 0.1968, 0.8457, 0.746], ["Nb", "2i", 0.1979, 0.3526, 0.2529], ["Nb", "2i", 0.396, 0.4511, 0.7472], ["Nb", "2i", 0.4, 0.9497, 0.2499], ["O", "1e", 0.5, 0.5, 0], ["O", "1f", 0.5, 0, 0.5], ["O", "2i", 0.0005, 0.2466, 0.247], ["O", "2i", 0.0999, 0.0498, 0.7498], ["O", "2i", 0.1, 0.3003, 0.0001], ["O", "2i", 0.1011, 0.8047, 0.4997], ["O", "2i", 0.1016, 0.5511, 0.2462], ["O", "2i", 0.2, 0.8503, 0.25], ["O", "2i", 0.2033, 0.3477, 0.7536], ["O", "2i", 0.3004, 0.15, 0.2502], ["O", "2i", 0.2997, 0.8996, 0.9998], ["O", "2i", 0.3052, 0.3991, 0.5], ["O", "2i", 0.3045, 0.6526, 0.7532], ["O", "2i", 0.3999, 0.45, 0.2498], ["O", "2i", 0.3998, 0.9503, 0.7496], ["O", "2i", 0.4998, 0.7501, 0.2501]], "relaxed_in": "r²SCAN", "starting_structure": "a calculated one from the Materials Project", "slab": {"atoms": 98, "thickness_A": 16.3, "surface_cell": {"a": 9.12, "b": 9.12, "gamma": 90.0}}}, "ground_state": {"method": "r²SCAN", "program": "dft", "energy_above_hull_meV_per_atom": 0, "magnetic_order": "none"}, "notes_on_the_results": {"notes": ["The slab holds its electrons so weakly that some spill across the vacuum. So its levels are unreliable, and aren't given as values."]}, "run_times": {"this_property": ["The learned potential PET-OMat, first guess at the structure, which DFT may not use (49 atoms): 7 s on 4 vCPUs (Intel Xeon).", "The learned potential PET-OMat, screening and relaxations of candidate slabs, 4 runs: from 81 s (at most 112 atoms, 1 face) to 7.5 min (at most 112 atoms, 10 faces) on 16 vCPUs, summing to 16 min.", "r²SCAN relaxation in a fixed cell (98 atoms, 16 k-points, cell with vacuum, 5 steps): 22 min on 16 vCPUs (AMD EPYC).", "r²SCAN single point (98 atoms, 36 k-points, cell with vacuum): 30 s on one H100 GPU.", "r²SCAN single point (49 atoms, 288 k-points): 6 s on one H100 GPU.", "r²SCAN single point, 2 runs: 1.9 min (49 atoms, 288 k-points) and 4.7 min (98 atoms, 36 k-points, cell with vacuum) on 16 vCPUs (AMD EPYC).", "r²SCAN relaxation in a fixed cell, 3 runs (98 atoms, 16 k-points, cell with vacuum): from 3.9 min (7 steps) to 5.3 min (10 steps) on 16 vCPUs (AMD EPYC), summing to 14 min.", "r²SCAN single point, 4 runs: from 2.0 min (49 atoms, 288 k-points) to 5.3 min (98 atoms, 36 k-points, cell with vacuum) on 16 vCPUs, summing to 16 min.", "r²SCAN relaxation in a fixed cell (98 atoms, 16 k-points, cell with vacuum, 6 steps): 3.5 min on 16 vCPUs (AMD EPYC).", "Together these used 21 vCPU-hours and 37 s of an H100.", "These runs were for 5 cuts of its faces together."]}}